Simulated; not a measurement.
{"formula": "Cs4Th3PuS8", "space_group": "R-3m", "property": "band gap", "method": {"name": "HSE06, without phonons or spin–orbit coupling", "program": "dft", "known_error": "In our tests HSE06 left no gap in two magnets that are measured to have one of about 1 eV or more."}, "notes": ["The calculation keeps the crystal's symmetry, so it could miss a gap that needs orbitals or charges to order, or atoms to pair.", "The remaining notes are on the crystal's structure and ground state.", "A partly filled 5f shell has several states in r²SCAN, and a calculation can end in one that is up to 0.1 eV per atom above the lowest, with another gap and another ranking of the magnetic orders. In our tests, r²SCAN's volumes for metals with moments on plutonium ran from 6% too small to 10% too large.", "The ground state's moments on plutonium are the spins alone, without the orbital moments that spin–orbit coupling brings. The real moments on plutonium, and their order, may be quite different, and in many such metals they vanish.", "DFT can miss strong correlation in the 5f bands of plutonium, so the real states at the Fermi level may be quite different.", "r²SCAN+rVV10 can give a metal moments that are too large, or that the real one lacks, and can choose the wrong order."], "structure": {"cell": {"a": 8.319, "c": 24.197}, "sites": [["Cs", "3a", 0, 0, 0], ["Cs", "9e", 0.5, 0, 0], ["Th", "9d", 0.5, 0, 0.5], ["Pu", "3b", 0, 0, 0.5], ["S", "6c", 0, 0, 0.2305], ["S", "18h", 0.1644, 0.8356, 0.1036]], "relaxed_in": "r²SCAN+rVV10", "starting_structure": "a calculated one from the Alexandria database"}, "values": {"band_gap_eV": 0.0}, "ground_state": {"method": "r²SCAN+rVV10", "program": "dft", "energy_above_hull_meV_per_atom": 38, "band_gap_eV": 0.0, "band_gap_with_spin_orbit_eV": 0.0, "magnetic_order": "antiferromagnetic"}, "run_times": {"this_property": ["HSE06 single point with band energies, 2 runs (32 atoms, 8 k-points, bands at 11 k-points, spin-polarised): 47 to 55 min each on 32 vCPUs (Intel Xeon).", "PBEsol+U single point, 3 runs (32 atoms, 4 k-points, spin-polarised): 29 s to 4.3 min each on 4 vCPUs (Intel Xeon), summing to 6.0 min.", "PBEsol+U search for the lowest filling of the orbitals (32 atoms, 4 k-points, spin-polarised, light settings): 51 s on 4 vCPUs (Intel Xeon).", "Together these used 55 vCPU-hours."]}}